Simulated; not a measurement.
{"formula": "Na2TcBr6", "space_group": "P2_1/c", "property": "altermagnetism and spin splitting", "method": {"name": "r²SCAN+rVV10", "program": "dft", "known_error": "Its classing of a given order agreed with a second analysis for all 137 antiferromagnets in our tests, and r²SCAN overstated the largest splitting by 40% in the one metal that we set against photoemission (Yang et al., arXiv:2405.12575)."}, "notes": ["These values belong to the calculated collinear order, which may well not be the real one, and another order would have others.", "The remaining notes are on the crystal's structure and ground state.", "Without a U, the gap in r²SCAN+rVV10 of a compound with moments on an open d shell can be several times too narrow.", "r²SCAN+rVV10 can choose the wrong magnetic order, or give one to a crystal that really has none."], "caution": "Some of these results are doubtful; see the notes after them.", "structure": {"cell": {"a": 6.794, "b": 7.207, "c": 11.917, "beta": 123.25}, "sites": [["Na", "4e", 0.2979, 0.0951, 0.7599], ["Tc", "2a", 0, 0, 0], ["Br", "4e", 0.1189, 0.025, 0.2406], ["Br", "4e", 0.2303, 0.7023, 0.0547], ["Br", "4e", 0.3586, 0.1865, 0.057]], "relaxed_in": "r²SCAN+rVV10", "starting_structure": "a calculated one from the Alexandria database"}, "values": {"is_altermagnet": true, "largest_spin_moment_within_a_sphere_μB": 2.2, "wave_type": "d", "mean_splitting_in_the_top_1_eV_of_filled_states_eV": 0.021, "mean_splitting_in_the_bottom_1_eV_of_empty_states_eV": 0.006, "largest_splitting_in_those_filled_states_eV": 0.12, "is_clearly_below_other_sorts_of_order": false, "best_other_order_less_best_altermagnet_meV_per_magnetic_atom": 0.0}, "ground_state": {"method": "r²SCAN+rVV10", "program": "dft", "energy_above_hull_meV_per_atom": 0, "magnetic_order": "antiferromagnetic"}, "notes_on_the_results": {"notes": ["In the calculated order, spins are parallel out to 6.79 Å, and opposed in all of the Tc–Tc pairs at 6.96 Å and in all at 7.09 Å. The real crystal's pattern can be another.", "It is an altermagnet, of d-wave type. No translation or inversion takes one spin's atoms to the other's, but a twofold screw rotation does. So the two spins' bands are split, with a sign that changes across two surfaces through Γ. Of the orders that were searched, the best that isn't an altermagnet lies within 0.5 meV per Tc of it, which is too close to rank. That compares the best order of each sort on the structure and k-points of the search's rougher runs, and so leaves out what each gains by relaxing. An order that alternates from cell to cell is no altermagnet. For each of the 7 distinct ways to double the cell, the one that is most like this order was also run, with no atom moved from this order's own relaxed structure. The lowest of those, which alternates across the (110) planes, lies within 0.5 meV per Tc of it, which is too close to rank. The energy that is given for the best other order counts the lowest of the doubled cells too.", "The splittings leave out spin–orbit coupling, and are between each band and the same band of the other spin at its k-point. A mean splitting is over a mesh of 251 k-points that is skewed to keep off the planes where symmetry allows no splitting. The largest splitting found in the top 1 eV of the filled states is 0.12 eV, between −0.34 and −0.22 eV from the valence top, at a point near k = (0.38, 0.27, −0.31). Bands are paired in order of energy, which understates a splitting where they cross. Here k is in the reciprocal axes of the conventional cell."]}, "run_times": {"this_property": ["r²SCAN+rVV10 single point with band energies (18 atoms, 90 k-points, bands at 125 k-points, spin-polarised): 23 s on 16 vCPUs (AMD EPYC).", "r²SCAN+rVV10 single point, 8 runs (spin-polarised): from 9 s to 38 s (both of those: 36 atoms, 24 k-points) on 16 vCPUs, summing to 3.3 min.", "Together these used 59 vCPU-minutes."]}}